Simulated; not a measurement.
{"formula": "Sr2ZrSnO6", "space_group": "P2_1/c", "property": "Bader charges", "method": {"name": "r²SCAN, with Bader's analysis of the density", "program": "our DFT code", "known_error": "In our tests on over 100 crystals, our DFT code's and VASP's mean charges of an element differed by 0.01 e in the median, and by about 0.3 e at most, in perchlorates, where our DFT code's match a calculation with all the electrons."}, "notes": ["A Bader charge is not an oxidation state: in a salt it's usually smaller, and in an alloy it also counts how the atoms share the space.", "Our own script averages the atoms' charges, and gives any maximum of the density on a bond between two like atoms of a non-metal or metalloid to those atoms.", "The values leave out spin–orbit coupling.", "The remaining notes are on the crystal's structure and ground state.", "The gap in r²SCAN is typically 20 to 30% too narrow, by our tests."], "values": {"mean_charges_e": {"Sr": 1.62, "Zr": 2.65, "Sn": 2.57, "O": -1.41}, "mean_basin_volumes_Å3": {"Sr": 16.3, "Zr": 9.8, "Sn": 9.6, "O": 14.0}}, "structure": {"cell": {"a": 5.761, "b": 5.783, "c": 9.977, "beta": 125.22}, "sites": [["Sr", "4e", 0.2561, 0.026, 0.7504], ["Zr", "2a", 0, 0, 0], ["Sn", "2d", 0.5, 0, 0.5], ["O", "4e", 0.1842, 0.014, 0.2517], ["O", "4e", 0.256, 0.7172, 0.0357], ["O", "4e", 0.3188, 0.22, 0.0352]], "relaxed_in": "r²SCAN", "starting_structure": "a calculated one from the Alexandria database"}, "ground_state": {"method": "r²SCAN", "program": "our DFT code", "energy_above_hull_meV_per_atom": 0, "magnetic_order": "none"}, "run_times": {"this_property": ["Our DFT code, r²SCAN single point with Bader charges (20 atoms, 150 k-points): 11 s on 16 vCPUs (AMD EPYC)."]}}